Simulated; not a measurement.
{"formula": "V(SO4)2", "space_group": "P1", "property": "band gap", "method": {"name": "HSE06, without phonons or spin–orbit coupling", "program": "dft", "known_error": "In our tests on seven magnetic oxides of Ti or V, HSE06's gap was 0.9 to 2.2 eV wider than the measured one."}, "notes": ["The least direct gap is taken within one spin.", "HSE06's band edges were sought on its k-mesh, at points where the ground state's bands lie at or near their edges, and where its own levels pointed to a narrower gap. So a place that symmetry doesn't fix is usually taken from those bands, and is only rough.", "HSE06 can hold up moments and open a false gap in a compound that is really a metal, as many with one d electron or a mixed valence are.", "Coordinates of k are in the reciprocal axes of the conventional cell.", "The remaining notes are on the crystal's structure and ground state.", "r²SCAN+U can choose the wrong magnetic order, or give one to a crystal that really has none.", "A U can give moments to a compound with one d electron that really has none, as it does the metal SrVO₃, and VO₂, whose ions really pair.", "With a U, an order of the d orbitals can distort a crystal far more than it really does."], "caution": "The crystal's structure or ground state is in some doubt; see the notes after the results.", "values": {"band_gap_eV": 2.38, "gap_type": "indirect", "valence_top_at": "zone-boundary point k = (0, 0, 0.5)", "conduction_bottom_at": "zone-boundary point k = (0, 0.5, 0)", "least_direct_gap_eV": 2.42, "least_direct_gap_at": "near k = (−0.01, 0.15, 0.06)", "sizes_of_the_largest_moments_within_atomic_spheres_μB": {"V": 0.82}}, "structure": {"cell": {"a": 8.161, "b": 8.216, "c": 8.699, "alpha": 117.21, "beta": 90.6, "gamma": 119.67}, "sites": [["V", "1a", 0, 0, 0], ["V", "1a", 0.1926, 0.4248, 0.6232], ["V", "1a", 0.4939, 0.9918, 0.4883], ["S", "1a", 0.1074, 0.4914, 0.3037], ["S", "1a", 0.3066, 0.2103, 0.8011], ["S", "1a", 0.3687, 0.1959, 0.3062], ["S", "1a", 0.5879, 0.9146, 0.8116], ["S", "1a", 0.8207, 0.9457, 0.3181], ["S", "1a", 0.8854, 0.5031, 0.818], ["O", "1a", 0.0828, 0.5624, 0.7806], ["O", "1a", 0.1383, 0.3233, 0.1671], ["O", "1a", 0.1564, 0.055, 0.8521], ["O", "1a", 0.1916, 0.0081, 0.1381], ["O", "1a", 0.1973, 0.2925, 0.7522], ["O", "1a", 0.2001, 0.5433, 0.4879], ["O", "1a", 0.2446, 0.7014, 0.3137], ["O", "1a", 0.2897, 0.2608, 0.4588], ["O", "1a", 0.322, 0.0609, 0.6314], ["O", "1a", 0.4491, 0.0789, 0.3386], ["O", "1a", 0.474, 0.6772, 0.7536], ["O", "1a", 0.4859, 0.3873, 0.9435], ["O", "1a", 0.5126, 0.37, 0.2885], ["O", "1a", 0.5255, 0.0385, 0.9382], ["O", "1a", 0.5589, 0.9151, 0.6351], ["O", "1a", 0.6109, 0.8628, 0.3151], ["O", "1a", 0.722, 0.3041, 0.6504], ["O", "1a", 0.8004, 0.0025, 0.8658], ["O", "1a", 0.8334, 0.9501, 0.1457], ["O", "1a", 0.8674, 0.6859, 0.8388], ["O", "1a", 0.8847, 0.484, 0.9718], ["O", "1a", 0.8868, 0.8229, 0.3344], ["O", "1a", 0.9074, 0.4221, 0.2791], ["O", "1a", 0.9323, 0.184, 0.469]], "relaxed_in": "r²SCAN+U (U = 1 eV on V)", "starting_structure": "a calculated one from the Materials Project"}, "ground_state": {"method": "r²SCAN+U", "program": "dft", "energy_above_hull_meV_per_atom": 18, "band_gap_eV": 0.87, "magnetic_order": "ferromagnetic", "kind_of_order_is_decided_in_this_method": false}, "notes_on_the_results": {"notes": ["Both edges belong to the majority spin.", "The remaining notes are on the crystal's structure and ground state.", "The crystal's relaxation began in space group R3 with 33 atoms in the primitive cell, and didn't keep that symmetry.", "The crystal lies 18 meV per atom above another structure of this formula, one from the Materials Project in space group Pbca.", "The magnetic order is undecided, since the lowest states are too close to rank with confidence.", "The gap depends on the order: in r²SCAN+U and on the same k-points, another state, with opposed spins and no net moment, has a gap that is 0.11 eV wider."]}, "run_times": {"this_property": ["HSE06 single point with band energies (33 atoms, 3×3×3 k-mesh, bands at 9 k-points, spin-polarised): 2.5 min on 32 vCPUs (AMD EPYC)."]}}